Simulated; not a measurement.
{"formula": "LuPtBi", "space_group": "F-43m", "property": "relaxed structure and ground state", "method": {"name": "r²SCAN+D4", "program": "dft", "in_general": "The crystal is relaxed with density functional theory in a plane-wave PAW code, using r²SCAN+D4, with spin. That is r²SCAN, a meta-GGA functional, with the D4 correction for dispersion forces. DFT starts from a learned potential's guess (PET-MAD or PET-OMat) where that lies near the starting structure, and from the starting structure too where the guess goes far. A few collinear magnetic orders are tried wherever a moment survives, and the relaxation keeps the starting symmetry unless such an order lowers it. All this is at 0 K, for perfectly ordered crystals, without zero-point energy, spin–orbit coupling or a Hubbard U. D4 adds an attraction between pairs of atoms, whose strength goes by their elements, their numbers of neighbours and their estimated charges, and a term for triples. For many elements the pairs' strength can change abruptly with the number of neighbours, which put steps of up to 40 meV per atom in the energies of their measured crystals as we scaled the cells. Such steps turned up with Be, Na, Mg, K, Ca, Cr, Mn, Fe, Co, Ni, Rb, Sr, Tc, Ru, Pd, In, Sn, Cs, Ba, Eu, Re, Os, Tl and Pb, though seldom with some of them. Smaller ones, of up to about 7 meV per atom, also turned up with some of the other elements, most often Mo and W."}, "values": {"volume_Å3_per_atom": 23.98, "density_g_per_cm3": 13.37, "formation_energy_eV_per_atom": -1.093, "band_gap_eV": 0.0, "magnetic_order": "none"}, "structure": {"cell": {"a": 6.602}, "sites": [["Lu", "4a", 0, 0, 0], ["Pt", "4c", 0.25, 0.25, 0.25], ["Bi", "4b", 0.5, 0.5, 0.5]], "relaxed_in": "r²SCAN+D4", "starting_structure": "a calculated one from the Materials Project", "before_relaxation": {"space_group": "F-43m", "cell": {"a": 6.612}, "sites": [["Lu", "4a", 0, 0, 0], ["Pt", "4c", 0.25, 0.25, 0.25], ["Bi", "4b", 0.5, 0.5, 0.5]]}}, "notes_on_the_results": {"notes": ["Relaxed LuPtBi: space group F-43m, 3 atoms in the primitive cell, 23.98 Å³ per atom, 13.37 g/cm³", "Neighbours: Lu has 4 Pt at 2.86 Å and 6 Bi at 3.30 Å. Pt has 4 Bi at 2.86 Å and 4 Lu at 2.86 Å. Bi has 4 Pt at 2.86 Å and 6 Lu at 3.30 Å.", "Formation energy: −1.093 eV per atom, from hcp Lu (space group P6_3/mmc, ferromagnetic in r²SCAN+D4, unlike the real metal; the moments lower it by about 25 meV per atom), fcc Pt (space group Fm-3m) and rhombohedral Bi (space group R-3m).", "Magnetism: no moments. No lower state came from starting with parallel spins.", "Band gap (r²SCAN+D4): none, as the valence and conduction bands overlap, by at least 0.06 eV. The density of states at the Fermi level, averaged over about 0.1 eV, is 0.03 per eV per atom."]}, "run_times": {"this_calculation": ["r²SCAN+D4 single point, 4 runs (3 atoms): from 6 s to 10 s (both of those: 432 k-points, spin-polarised, light settings) on 4 vCPUs (AMD EPYC), summing to 30 s.", "r²SCAN+D4 relaxation, 2 runs (3 atoms): 6 s (8×8×8 k-mesh, 4 steps) and 14 s (14×14×14 k-mesh, 3 steps) on 4 vCPUs (AMD EPYC).", "r²SCAN+D4 single point with band energies, 4 runs (3 atoms, 9×9×9 k-mesh): from 6 s (bands at 9 k-points) to 12 s (bands at 333 k-points) on 4 vCPUs (AMD EPYC), summing to 32 s.", "Together these used 5.5 vCPU-minutes."]}}